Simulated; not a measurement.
{"series": "Scattering at the faces of Rh (fcc), with one adsorbed Cl in the cell", "what_changes": "the face", "about": "These values are gathered from the members' own records, and the series may have further members that aren't given here. A pair of members is compared in the methods that have both. The methods disagree on it if two put it in opposite orders, each by more than any stated margin, and it's otherwise too close to tell if one is within that margin. Signs are counted likewise. A percentage is null where the mean size is within the margin. Agreement between methods doesn't show that they're right.", "quantities": [{"quantity": "the defect's cross-section, in Å²", "methods_and_checks": ["Plane-wave PAW DFT in the DFT code gave the probabilities with which the face reflects each Bloch state at the Fermi level of a half-infinite crystal into each other one. Boltzmann's equation then gave what that costs a current along the face, with the crystal's own band velocities and one mean free path for all states. Nothing is fitted. Structures were relaxed in r²SCAN (with rVV10 under a sheet), in cells about 1 nm wide, but for steps and ordered layers. A learned potential first relaxed any defects and roughness, and annealed or melted any cover that was laid at random, which may have ordered. All methods share those structures. Faces and their endings were chosen by their geometry, and not by their energies. drift_lost is 0 for a face that keeps every electron's velocity along it, and 1 for a diffuse one, and it passes 1 where electrons are turned back. One minus it is the specularity that gives a thick film the same resistivity under Fuchs' boundary condition on this crystal's own Fermi surface. That isn't the one that the free-electron formula would fit, nor the share that keeps its wavevector. The added resistivity times the thickness is for one such face on a film that is much thicker than the mean free path, and doesn't depend on that path. Both are means over the current's directions in the face, unless one is named. A point defect's cross-section is the rise in drift_lost over the flat bare face's, times the area for each defect. The atoms are frozen. Left out are roughness on scales beyond the cell, any conduction by surface states or by a covering layer itself, collisions while an electron lingers at the face, and a thin film's own quantised bands. This method missed its lab check. The main method differed from 14 measured rises in resistivity of thin single-crystal films, of 6 elemental metals, by a factor of 1.8 on average (all too low), with a guessed roughness or cover and the other face diffuse. In the one magnet it was over fourfold too low. It differed from 12 measured effects of covering or roughening a face by a factor of 2.0 on average, and on differences between one metal's covers did hardly better than predicting none. Nearly all of those measurements are from one laboratory. No compound has a firm check. Earlier calculations of scattering at faces missed too. For adsorbates in eight small cells, a cutoff of 570 eV, a thicker slab and a denser self-consistent mesh each moved drift_lost by at most 1.5%, four times the summed k-points by at most 3% (but one bare face's by 7%), and a deeper and finer relaxation by at most 6%. Cells 1.5 times as wide moved it by at most 3% for four rough faces and by +13% for an oxidised one, and raised four lone adsorbates' cross-sections by 0 to 23%. A smearing of 0.2 eV can itself change a face's reflections. Quantum wave packets, in tight-binding models fitted to DFT, were run on wide unrelaxed films 4 to 10 nm thick, with a lifetime of 15 fs. Their rise over the bulk's resistivity was the following multiple of this model's for the same finite film: 1.07 to 1.4 for rough Cu(111) and Cu(100), 1.4 to 1.6 for rough Rh(111), 1.6 to 2.4 for rough Mo(100), 0.8 to 0.9 for flat Cu(111), 1.2 to 1.3 for flat Rh(111), and 1.6 to 1.9 for flat Mo(100). On flat Cu(100) they gave a rise of 2 to 4%, where this model gives under 0.5%."], "members": [{"member": "Rh(111)", "note": "It has one in each 100 Å².", "r²SCAN": 12.7, "PBEsol": 12.7, "LAK": 12.5}, {"member": "Rh(100)", "note": "It has one in each 116 Å².", "r²SCAN": 16.8, "PBEsol": 17.5, "LAK": 15.7}, {"member": "Rh(110)", "note": "It has one in each 123 Å².", "r²SCAN": 8.9, "PBEsol": 9.4, "LAK": 9.5}], "agreement": {"margin": 1.5, "all methods": {"on_each_member's_sign": {"agree": 3, "disagree": 0}, "on_each_pair's_order": {"agree": 3, "disagree": 0}}, "PBEsol against r²SCAN": {"on_each_member's_sign": {"agree": 3, "disagree": 0}, "on_each_pair's_order": {"agree": 3, "disagree": 0}, "mean_difference": 0.4, "mean_absolute_difference_as_percent_of_the_mean_size": 3.1, "mean_absolute_difference_in_changes_between_members_as_percent_of_their_mean_size": 8.9}, "LAK against r²SCAN": {"on_each_member's_sign": {"agree": 3, "disagree": 0}, "on_each_pair's_order": {"agree": 3, "disagree": 0}, "mean_difference": -0.233, "mean_absolute_difference_as_percent_of_the_mean_size": 4.9, "mean_absolute_difference_in_changes_between_members_as_percent_of_their_mean_size": 21.5}}}, {"quantity": "the rise in resistivity times thickness for one defect on each nm², in µΩ cm nm", "methods_and_checks": ["Plane-wave PAW DFT in the DFT code gave the probabilities with which the face reflects each Bloch state at the Fermi level of a half-infinite crystal into each other one. Boltzmann's equation then gave what that costs a current along the face, with the crystal's own band velocities and one mean free path for all states. Nothing is fitted. Structures were relaxed in r²SCAN (with rVV10 under a sheet), in cells about 1 nm wide, but for steps and ordered layers. A learned potential first relaxed any defects and roughness, and annealed or melted any cover that was laid at random, which may have ordered. All methods share those structures. Faces and their endings were chosen by their geometry, and not by their energies. drift_lost is 0 for a face that keeps every electron's velocity along it, and 1 for a diffuse one, and it passes 1 where electrons are turned back. One minus it is the specularity that gives a thick film the same resistivity under Fuchs' boundary condition on this crystal's own Fermi surface. That isn't the one that the free-electron formula would fit, nor the share that keeps its wavevector. The added resistivity times the thickness is for one such face on a film that is much thicker than the mean free path, and doesn't depend on that path. Both are means over the current's directions in the face, unless one is named. A point defect's cross-section is the rise in drift_lost over the flat bare face's, times the area for each defect. The atoms are frozen. Left out are roughness on scales beyond the cell, any conduction by surface states or by a covering layer itself, collisions while an electron lingers at the face, and a thin film's own quantised bands. This method missed its lab check. The main method differed from 14 measured rises in resistivity of thin single-crystal films, of 6 elemental metals, by a factor of 1.8 on average (all too low), with a guessed roughness or cover and the other face diffuse. In the one magnet it was over fourfold too low. It differed from 12 measured effects of covering or roughening a face by a factor of 2.0 on average, and on differences between one metal's covers did hardly better than predicting none. Nearly all of those measurements are from one laboratory. No compound has a firm check. Earlier calculations of scattering at faces missed too. For adsorbates in eight small cells, a cutoff of 570 eV, a thicker slab and a denser self-consistent mesh each moved drift_lost by at most 1.5%, four times the summed k-points by at most 3% (but one bare face's by 7%), and a deeper and finer relaxation by at most 6%. Cells 1.5 times as wide moved it by at most 3% for four rough faces and by +13% for an oxidised one, and raised four lone adsorbates' cross-sections by 0 to 23%. A smearing of 0.2 eV can itself change a face's reflections. Quantum wave packets, in tight-binding models fitted to DFT, were run on wide unrelaxed films 4 to 10 nm thick, with a lifetime of 15 fs. Their rise over the bulk's resistivity was the following multiple of this model's for the same finite film: 1.07 to 1.4 for rough Cu(111) and Cu(100), 1.4 to 1.6 for rough Rh(111), 1.6 to 2.4 for rough Mo(100), 0.8 to 0.9 for flat Cu(111), 1.2 to 1.3 for flat Rh(111), and 1.6 to 1.9 for flat Mo(100). On flat Cu(100) they gave a rise of 2 to 4%, where this model gives under 0.5%."], "members": [{"member": "Rh(111)", "note": "It has one in each 100 Å².", "r²SCAN": 0.66, "PBEsol": 0.66, "LAK": 0.65}, {"member": "Rh(100)", "note": "It has one in each 116 Å².", "r²SCAN": 1.12, "PBEsol": 1.17, "LAK": 1.04}, {"member": "Rh(110)", "note": "It has one in each 123 Å².", "r²SCAN": 0.53, "PBEsol": 0.57, "LAK": 0.56}], "agreement": {"margin": 0.2, "all methods": {"on_each_member's_sign": {"agree": 3, "disagree": 0}, "on_each_pair's_order": {"agree": 2, "disagree": 0, "too_close_to_tell": 1}}, "PBEsol against r²SCAN": {"on_each_member's_sign": {"agree": 3, "disagree": 0}, "on_each_pair's_order": {"agree": 2, "disagree": 0, "too_close_to_tell": 1}, "mean_difference": 0.03, "mean_absolute_difference_as_percent_of_the_mean_size": 3.9, "mean_absolute_difference_in_changes_between_members_as_percent_of_their_mean_size": 8.5}, "LAK against r²SCAN": {"on_each_member's_sign": {"agree": 3, "disagree": 0}, "on_each_pair's_order": {"agree": 2, "disagree": 0, "too_close_to_tell": 1}, "mean_difference": -0.02, "mean_absolute_difference_as_percent_of_the_mean_size": 5.2, "mean_absolute_difference_in_changes_between_members_as_percent_of_their_mean_size": 18.6}}}]}